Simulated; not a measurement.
{"formula": "BaAu3Bi", "space_group": "C2/m", "property": "orbital make-up of the electronic states", "method": {"name": "r²SCAN+rVV10, with Löwdin's projections of the states", "program": "our DFT code", "known_error": "In our tests on 61 crystals, our DFT code and VASP agreed within 0.05 eV on a centre and 1 point on a share nine times in ten, but another choice of orbitals often changes a share by 10 to 60% of itself, and typically moves a centre by 0.1 eV, or by 0.3 for an early metal's d and 0.7 for a metal's p."}, "notes": ["Our DFT code projects the states on free atoms' orbitals, made orthogonal by Löwdin's method, and our own script averages over energy, so counts and shares are approximate.", "A shell's centre is the mean energy of the middle 80% of its filled states, over all its element's atoms, and its marks are the means around their 10% and 90% points. Its count includes its share of the bonds, so a formally empty shell has one too.", "Energies are from the Fermi level, and states are counted down to −12 eV, or −17 for Ba 5p, Bi 6s and Bi 6p. A shell may have gaps between its marks, so its centre is a mean and needn't be a level. Weight in a distant band can pull a mark far out, and the centre too.", "Densities of states are of both spins, and are converged to about 5%, except beside narrow peaks and in dips. Those at the Fermi level are averaged over about 0.1 eV, so beside a steep edge they take in its tail.", "The rest of the states lies in shells that aren't named, such as most elements' outer s, or in no orbital, as between the atoms. Most metals' empty p shells aren't projected on, so their neighbours' counts and shares take in part of that weight.", "The empty d shell of Ba is projected on for the shares, and not for the counts.", "The d shell of Ba is wide enough to take in part of the neighbours' states, so its weight at the Fermi level can be too high.", "These states are calculated without spin–orbit coupling, which would split Au 5d, Ba 5p and Bi 6p."], "values": {"filled_shells": {"Ba 5p": {"electrons_per_atom": 6.0, "centre_eV": -13.62, "lower_mark_eV": -13.8, "upper_mark_eV": -13.3}, "Au 5d": {"electrons_per_atom": 9.8, "centre_eV": -4.22, "lower_mark_eV": -5.5, "upper_mark_eV": -2.6}, "Bi 6s": {"electrons_per_atom": 1.9, "centre_eV": -10.89, "lower_mark_eV": -12.4, "upper_mark_eV": -4.2}, "Bi 6p": {"electrons_per_atom": 3.7, "centre_eV": -2.99, "lower_mark_eV": -6.4, "upper_mark_eV": -0.5}}, "states_at_the_fermi_level_per_eV_per_atom": 0.3, "mean_states_per_eV_per_atom_in_ranges_from_the_fermi_level": {"−1.5 to 0 eV": 0.45, "−0.3 to 0 eV": 0.31, "0 to 0.3 eV": 0.35, "0 to 1.5 eV": 0.36}, "shares_at_the_fermi_level_percent": {"Bi 6p": 33, "Ba 5d": 19, "Au 5d": 12, "Bi 6s": 2, "the rest": 33}, "states_at_the_fermi_level_per_eV_per_atom_of_its_element": {"Ba 5d": 0.29, "Au 5d": 0.063, "Bi 6s": 0.033, "Bi 6p": 0.51}}, "structure": {"cell": {"a": 12.359, "b": 6.638, "c": 6.319, "beta": 91.85}, "sites": [["Ba", "4i", 0.2491, 0, 0.2506], ["Au", "4g", 0, 0.221, 0], ["Au", "4i", 0.1508, 0, 0.7541], ["Au", "4i", 0.3658, 0, 0.7747], ["Bi", "4h", 0, 0.2501, 0.5]], "relaxed_in": "r²SCAN+rVV10", "starting_structure": "a calculated one from the Alexandria database"}, "ground_state": {"method": "r²SCAN+rVV10", "program": "our DFT code", "energy_above_hull_meV_per_atom": 74, "magnetic_order": "none"}, "notes_on_the_results": {"notes": ["Within 1.5 eV of the Fermi level the density of states, per eV and atom and averaged over about 0.1 eV, is highest (0.60) at −1.05 eV. It stays above half of that from −1.78 to −0.12 eV, which reaches beyond those 1.5 eV. Within 1.5 eV of the Fermi level it is lowest (0.27) at +0.90 eV."]}, "run_times": {"this_property": ["Our DFT code, r²SCAN+rVV10 single point with density of states, 2 runs (10 atoms, 6×6×6 k-mesh, 11×11×11 k-mesh for the density of states): 54 to 66 s each on 16 vCPUs (AMD EPYC).", "Of these, the runs added for the analysis of the shells (methods run: r²SCAN+rVV10) used 14 vCPU-minutes.", "Of these, the runs added for the analysis of the Fermi level (methods run: r²SCAN+rVV10) used 18 vCPU-minutes.", "A calculation may also rest on runs that weren't added for it."]}}